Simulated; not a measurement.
{"formula": "C26H24Cl6Ga2P2", "space_group": "P-1", "property": "spin–orbit splittings at the band edges", "method": {"name": "r²SCAN with spin–orbit coupling", "program": "dft", "known_error": "In our tests on 11 semiconductors with no atom heavier than tellurium, r²SCAN's split-off energies were typically 5% under the measured ones (in Carrier and Wei, arXiv:cond-mat/0403409), while its gaps are usually too narrow, and its spin splittings have had only one test against measurement (Sakano et al., arXiv:1205.3005)."}, "notes": ["The bands, and so the gap, were made self-consistent with spin–orbit coupling, with no atom moved.", "The crystal has an inversion, which with time reversal keeps every level twofold, so no band's spins are split.", "Coordinates of k are in the reciprocal axes of the conventional cell.", "The remaining notes are on the crystal's structure and ground state.", "In a crystal of molecules, the gap in r²SCAN+rVV10 was typically 35 to 45% narrower than by G₀W₀ in our tests."], "structure": {"cell": {"a": 8.06, "b": 9.385, "c": 11.635, "alpha": 66.89, "beta": 77.57, "gamma": 65.87}, "sites": [["Ga", "2i", 0.1767, 0.2888, 0.2765], ["C", "2i", 0.0991, 0.1309, 0.8083], ["C", "2i", 0.1452, 0.0854, 0.9295], ["C", "2i", 0.2076, 0.0388, 0.7328], ["C", "2i", 0.2991, 0.9474, 0.9761], ["C", "2i", 0.3378, 0.4033, 0.8111], ["C", "2i", 0.351, 0.5544, 0.7913], ["C", "2i", 0.3642, 0.9017, 0.7786], ["C", "2i", 0.4012, 0.4971, 0.3656], ["C", "2i", 0.4163, 0.6472, 0.3454], ["C", "2i", 0.4097, 0.8558, 0.9011], ["C", "2i", 0.4536, 0.3029, 0.7431], ["C", "2i", 0.4768, 0.9225, 0.5174], ["C", "2i", 0.4816, 0.604, 0.7027], ["P", "2i", 0.4821, 0.21, 0.3199], ["H", "2i", -0.0212, 0.2382, 0.7722], ["H", "2i", 0.0608, 0.1572, 0.9883], ["H", "2i", 0.1686, 0.0754, 0.639], ["H", "2i", 0.236, 0.3651, 0.8797], ["H", "2i", 0.261, 0.6322, 0.8447], ["H", "2i", 0.2973, 0.4605, 0.4333], ["H", "2i", 0.3244, 0.7257, 0.3978], ["H", "2i", 0.3334, 0.9119, 0.0709], ["H", "2i", 0.3349, 0.9536, 0.502], ["H", "2i", 0.4437, 0.1842, 0.7604], ["H", "2i", 0.4381, 0.1547, 0.5389], ["H", "2i", 0.4694, 0.2507, 0.0625], ["Cl", "2i", 0.0034, 0.3479, 0.4355], ["Cl", "2i", 0.146, 0.5016, 0.1044], ["Cl", "2i", 0.1415, 0.085, 0.2521]], "relaxed_in": "r²SCAN+rVV10", "starting_structure": "a measured one from the Crystallography Open Database"}, "values": {"r²SCAN_gap_without_the_coupling_eV": 4.11, "r²SCAN_gap_with_the_coupling_eV": 4.11, "valence_top_at": "near k = (0.29, −0.17, 0.08)", "conduction_bottom_at": "near k = (0.37, 0.42, 0.42)", "valence_spin_splitting_meV": 0, "valence_spin_splitting_coefficient_α_eV_Å": 0, "conduction_spin_splitting_meV": 0, "conduction_spin_splitting_coefficient_α_eV_Å": 0}, "ground_state": {"method": "r²SCAN+rVV10", "program": "dft", "energy_above_hull_meV_per_atom": 112, "magnetic_order": "none"}, "notes_on_the_results": {"notes": ["Without the coupling, neither edge is a threefold level that lies clear of the other bands, so no split-off energy is given."]}, "run_times": {"this_property": ["r²SCAN single point, 2 runs (60 atoms): 8 s (18 k-points) and 26 s (60 k-points) on 16 vCPUs (AMD EPYC).", "r²SCAN single point with band energies, 3 runs (60 atoms, 18 k-points): from 21 s (bands at 45 k-points) to 30 s (bands at 96 k-points) on 16 vCPUs (AMD EPYC), summing to 76 s.", "r²SCAN+SOC single point with band energies (60 atoms, 18 k-points, with a search for the band edges over many further k-points): 49 s on 16 vCPUs (Intel Xeon).", "Together these used 42 vCPU-minutes."]}}